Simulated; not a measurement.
{"formula": "Ca2RhH5", "space_group": "I4mm", "property": "Bader charges", "method": {"name": "r²SCAN, with Bader's analysis of the density", "program": "our DFT code", "known_error": "In our tests on over 100 crystals, our DFT code's and VASP's mean charges of an element differed by 0.01 e in the median, and by about 0.3 e at most, in perchlorates, where our DFT code's match a calculation with all the electrons."}, "notes": ["Sites are numbered by element in the order of the structure's list, and are given only where an element's atoms differ by 0.05 e or more.", "A Bader charge is not an oxidation state: in a salt it's usually smaller, and in an alloy it also counts how the atoms share the space.", "Our own script averages the atoms' charges, and gives any maximum of the density on a bond between two like atoms of a non-metal or metalloid to those atoms."], "structure": {"cell": {"a": 5.036, "c": 7.345}, "sites": [["Ca", "4b", 0, 0.5, 0], ["Rh", "2a", 0, 0, 0.2426], ["H", "2a", 0, 0, 0.0021], ["H", "8c", 0.2332, 0.2332, 0.257]], "relaxed_in": "r²SCAN", "starting_structure": "a calculated one, made by putting other elements into a structure from the Materials Project or the Crystallography Open Database and relaxing it with the learned potential PET-OMat"}, "values": {"mean_charges_e": {"Ca": 1.48, "Rh": -0.61, "H": -0.47}, "charges_of_unlike_sites_e": {"H1": -0.52, "H2": -0.46}, "mean_basin_volumes_Å3": {"Ca": 13.7, "Rh": 23.2, "H": 8.5}}, "ground_state": {"method": "r²SCAN", "program": "our DFT code", "energy_above_hull_meV_per_atom": 0, "magnetic_order": "none"}, "notes_on_the_results": {"notes": ["The remaining notes are on the crystal's structure and ground state.", "At its size, the gap in r²SCAN is typically 20 to 40% too narrow, by our tests, and can be under half the real one."]}, "run_times": {"this_property": ["Our DFT code, r²SCAN single point with Bader charges (8 atoms, 432 k-points): 13 s on 4 vCPUs (Intel Xeon)."]}}